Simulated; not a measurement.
{"formula": "CaBi2O6", "space_group": "P-31m", "property": "Seebeck coefficient against doping and temperature", "of": {"carriers": "electrons"}, "method": {"name": "Boltzmann equation at a constant relaxation time, on r²SCAN's bands with spin–orbit coupling", "program": "The DFT code and BoltzTraP2 26.3.1"}, "notes": ["BoltzTraP2 interpolated the bands from 94 k-points that symmetry leaves distinct, and misses further points near the edges by about 3 meV.", "Each mass is that of one parabolic band with as many electrons and the same conductivity or Seebeck coefficient.", "The values without an axis are for grains of all orientations side by side.", "While one sign of carrier conducts, the coefficient depends on how the relaxation time changes with energy, and not on its length. The second set of values has scattering in proportion to the density of states, which in doped crystals missed measurements by more, nearly always falling short, and sometimes had the wrong sign.", "The highest power factor is sought among the dopings of 10¹⁷ to 10²¹ per cm³ that give the coefficient the carriers' own sign, and leave the Fermi level within 0.5 eV of the gap.", "Doping only moves the Fermi level in the static crystal's bands, which is crude at 10²¹ per cm³. Phonon drag and polarons are left out, and whether the crystal can be so doped or so heated isn't calculated.", "The remaining notes are on the crystal's structure and ground state.", "The gap in r²SCAN is typically 20 to 30% too narrow, by our tests."], "caution": "Some of these results are doubtful; see the notes after them.", "values": {"net_doping_per_cm3": [1e+18, 1e+19, 1e+20, 1e+21], "seebeck_coefficient_microvolt_per_K": {"300 K": [-371, -184, -56, null], "600 K": [-463, -269, -105, null], "900 K": [-519, -323, -146, null]}, "seebeck_coefficient_with_scattering_by_density_of_states_microvolt_per_K": {"300 K": [-318, -139, -29, null], "600 K": [-408, -216, -62, null], "900 K": [-460, -265, -92, null]}, "seebeck_coefficient_by_axis_microvolt_per_K": {"a": {"300 K": [-371, -184, -56, null], "600 K": [-464, -270, -106, null], "900 K": [-520, -324, -148, null]}, "c": {"300 K": [-370, -183, -54, null], "600 K": [-461, -267, -102, null], "900 K": [-515, -319, -141, null]}}, "conductivity_over_relaxation_time_1e18_per_ohm_m_s": {"300 K": [0.071, 0.69, 6.1, null], "600 K": [0.066, 0.65, 5.9, null], "900 K": [0.061, 0.61, 5.6, null]}, "conductivity_over_relaxation_time_by_axis_1e18_per_ohm_m_s": {"a": {"300 K": [0.076, 0.75, 6.7, null], "600 K": [0.071, 0.7, 6.4, null], "900 K": [0.067, 0.66, 6.1, null]}, "c": {"300 K": [0.06, 0.59, 5.1, null], "600 K": [0.055, 0.54, 4.8, null], "900 K": [0.051, 0.5, 4.5, null]}}, "fermi_level_above_the_conduction_band_bottom_eV": {"300 K": [-0.04, 0.03, 0.19, null], "600 K": [-0.15, -0.02, 0.17, null], "900 K": [-0.27, -0.09, 0.15, null]}, "conductivity_mass_in_electron_masses": {"300 K": [0.4, 0.41, 0.46, null], "600 K": [0.43, 0.43, 0.48, null], "900 K": [0.46, 0.46, 0.5, null]}, "seebeck_mass_in_electron_masses": {"300 K": [0.38, 0.39, 0.41, null], "600 K": [0.39, 0.4, 0.41, null], "900 K": [0.41, 0.41, 0.42, null]}, "highest_power_factor_over_relaxation_time_1e10_W_per_m_K2_s": {"300 K": 2.5, "600 K": 6.8, "900 K": 12}, "doping_at_that_power_factor_per_cm3": {"300 K": 2e+19, "600 K": 6e+19, "900 K": 1e+20}, "seebeck_coefficient_at_that_power_factor_microvolt_per_K": {"300 K": -136, "600 K": -135, "900 K": -141}, "gap_of_these_bands_eV": 1.65}, "structure": {"cell": {"a": 5.534, "c": 5}, "sites": [["Ca", "1a", 0, 0, 0], ["Bi", "2d", "1/3", "2/3", 0.5], ["O", "6k", 0.36, 0, 0.2713]], "relaxed_in": "r²SCAN", "starting_structure": "a calculated one from the Open Quantum Materials Database"}, "ground_state": {"method": "r²SCAN", "program": "dft", "energy_above_hull_meV_per_atom": 28, "magnetic_order": "none"}, "notes_on_the_results": {"notes": ["The bands have a gap of 1.65 eV, against a gap of 1.61 eV without spin–orbit coupling.", "Within 0.3 eV of their bottom, the conduction bands have minima at Γ (one valley).", "A null Seebeck coefficient at one doping is where the Fermi level would lie over 0.5 eV beyond the gap, which wasn't calculated.", "The remaining notes are on the crystal's structure and ground state.", "Learned potentials relaxed some other structures of this formula and put them higher, and DFT didn't calculate them, so one may still be lower."], "on_the_method": {"known_error": "In our only tests with gaps over 1 eV in r²SCAN, on three oxides and TiCoSb, whose gaps reach 2.2 eV, it fell short of all 14 measured coefficients, typically by a third."}}, "run_times": {"this_property": ["r²SCAN+SOC single point with band energies, 2 runs (9 atoms, 80 k-points): 10 s (bands at 44 k-points) and 14 s (bands at 78 k-points) on 16 vCPUs (AMD EPYC).", "r²SCAN+SOC single point with band energies (9 atoms, 80 k-points, bands at 12 k-points): 14 s on 4 vCPUs (AMD EPYC).", "BoltzTraP2, band interpolation and Boltzmann transport (9 atoms, 10 bands, 94 irreducible k-points): 8 s on 4 vCPUs (AMD EPYC).", "BoltzTraP2, band interpolation and search for valleys (9 atoms, 10 bands, 94 irreducible k-points): 3 s on 4 vCPUs (AMD EPYC).", "Together these used 8.1 vCPU-minutes."]}}